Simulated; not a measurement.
{"material": "amorphous SiO₂/largely crystalline HfO₂ with an oxide layer of 50% Lu and 50% V", "family": "dipole layers between amorphous silica and largely crystalline hafnia", "design": {"dopant": "V", "codopant": "Lu", "share": 50}, "added_cations_1e14_per_cm2": {"Lu": 3.63, "V": 3.63}, "method": "Learned potentials made this structure. NEP89 quenched the two films, and PET-MAD relaxed them, and then, with every mass set to 25 u, melted the middle of the stack at 5000 K, held it at 3200 K for 4.5 ps, cooled it to 1400 K in 9 ps and then to 100 K, and relaxed it. r²SCAN at 500 eV (PAW, Γ point, dipole correction) then relaxed it for up to 12 steps, towards 0.12 eV/Å. Atoms tagged 0 stayed where the potentials put them, and those tagged 2 moved as one body. The undoped stacks' and crystalline oxides' values were calculated beforehand in the DFT code, with the same PAW files. A threshold shift is the vacuum step of a blank, which is the same stack with a layer of HfO₂, less this stack's.", "check_against_measurements": "This method missed its check: for six elements, differences between mean shifts were 0.32 V off, where 0.25 was allowed and predicting no change gives 0.44. That supports a large change's direction, and not its size. The other quantities are unchecked. No measured shift was compared for Lu. No measured shift was compared for V.", "limits": "There is no silicon channel, gate metal or fixed charge, and the layer was put at the interface by hand. The potentials have no explicit long-range electrostatics. PET-MAD's energies favour large dipoles more than r²SCAN's do, so it probably exaggerates differences between layers. The slab's free faces can set its gap. The melt's height is fixed by an assumed volume for each oxide, which the added thickness mostly repeats.", "note": "This is one small glass. Its step scatters from glass to glass by 0.6 to 1.2 V, depending on the layer, so only the mean of many is a prediction. A state's shares are as the DFT code divides it among the atoms, and another division would give other shares.", "zero_of_the_shifts": "The blank only adds HfO₂ to HfO₂, which should shift nothing, yet its vacuum step lies 0.26 ± 0.05 V from that of the stack with no layer, for an unknown cause. So the zero of these shifts is unsure by about that much, and those from the blank were mostly more negative than the measured ones. This layer's mean shift is negative from the blank and positive from the stack with no layer, so the calculation doesn't show which way it moves a threshold.", "threshold_shift_of_all_cells_V": {"mean": -0.132, "standard_error": 0.076, "cells": 128, "mean_from_the_stack_with_no_layer": 0.132}, "r2SCAN": {"vacuum_step_hafnia_less_silica_eV": -0.225, "slab_gap_eV": 2.72, "highest_filled_state_shares": {"O": 0.95, "Si": 0.0, "Hf": 0.04, "Lu": 0.01, "V": 0.0}, "lowest_empty_state_shares": {"O": 0.28, "Si": 0.0, "Hf": 0.01, "Lu": 0.02, "V": 0.69}, "threshold_shift_V": -0.571, "largest_force_left_eV_per_angstrom": 0.089, "dopants": {"Lu": {"effective_coordination_number": 5.09, "oxygen_bond_angstrom": 2.186, "share_of_its_oxygens_on_Si": 0.1, "share_of_its_oxygens_on_Hf": 0.7}, "V": {"effective_coordination_number": 3.91, "oxygen_bond_angstrom": 1.72, "share_of_its_oxygens_on_Si": 0.06, "share_of_its_oxygens_on_Hf": 0.56}}, "Si_O_Si_bridges": 47, "oxygens_on_one_Si": 2, "O_O_bonds": 0}, "structure_from_the_learned_potentials": {"cell_angstrom": [10.5, 10.5, 30.0], "elements": "O Si O O Si O O O Si O O O Si Si O O Si O O Si Si Si O O O O O O O Si Si O O Si O Si Si O Si O O O O O O O Si O O Si O Si O Si O Si O O O Si O O O Si O O Si Si O O O O O O Hf O O Hf O Hf O Hf O O Hf O O O O O O Hf O O Hf Hf O O Hf O Hf O O O O O O Hf Hf Hf O Hf O Hf Hf O Hf O O O O Hf O O O Hf Hf O O Hf O O O Hf O O Hf O O O Hf O O O O Lu O O Lu O Lu V O O O V O O O V O Lu O O V O O O", "tags": "111010011110011110000000011011011100110100001000111110100110100100001011222122221211212122112121111122112111112221121122112212211222121112221221111111111111111111111111", "positions_angstrom": [[1.67, 7.573, 10.211], [9.621, 9.734, 12.242], [6.002, 6.215, 9.341], [5.727, 4.44, 7.568], [2.821, 8.017, 11.295], [9.86, 3.636, 6.168], [4.069, 10.345, 7.907], [7.737, 7.833, 10.746], [0.682, 1.762, 12.12], [6.786, 3.818, 9.902], [2.316, 7.166, 12.608], [3.89, 1.062, 5.564], [5.192, 7.603, 6.352], [6.03, 0.949, 11.137], [0.874, 4.943, 10.294], [3.25, 5.68, 9.294], [1.684, 6.1, 9.473], [2.062, 2.992, 5.917], [9.553, 6.292, 6.326], [6.739, 4.906, 8.726], [4.602, 10.347, 6.362], [10.162, 10.208, 6.794], [0.714, 2.523, 8.104], [4.682, 3.587, 5.48], [3.867, 2.398, 7.823], [8.148, 9.389, 12.943], [2.175, 1.36, 12.56], [0.279, 1.008, 5.997], [8.87, 2.234, 9.369], [8.552, 8.695, 9.617], [3.622, 2.554, 6.203], [10.428, 5.943, 12.469], [4.722, 1.188, 12.076], [7.007, 8.601, 11.969], [6.201, 0.14, 6.529], [4.479, 6.776, 9.196], [0.757, 7.164, 13.149], [0.574, 1.546, 10.528], [4.22, 1.172, 8.849], [3.132, 1.076, 10.041], [7.399, 4.626, 5.592], [4.439, 8.884, 5.654], [8.222, 4.952, 8.039], [5.248, 6.187, 5.558], [5.661, 1.246, 9.577], [1.017, 6.368, 8.034], [5.783, 4.693, 5.975], [9.318, 7.638, 8.662], [0.149, 8.602, 12.702], [10.457, 4.594, 11.602], [2.958, 9.563, 11.708], [3.261, 0.648, 11.608], [10.083, 0.713, 12.742], [8.778, 4.847, 6.492], [6.254, 9.861, 11.322], [7.301, 9.563, 7.032], [8.658, 9.953, 6.253], [0.52, 3.33, 12.474], [0.538, 6.995, 14.738], [10.303, 7.266, 7.418], [7.328, 1.86, 11.492], [10.142, 0.188, 8.348], [4.367, 7.405, 7.723], [8.017, 2.991, 10.515], [7.586, 9.566, 8.634], [0.325, 8.695, 6.764], [10.347, 1.604, 9.116], [0.586, 2.57, 6.489], [8.958, 4.092, 11.241], [6.732, 8.081, 6.629], [9.411, 9.678, 10.627], [4.233, 7.692, 10.528], [8.798, 9.471, 22.505], [5.298, 6.748, 22.705], [1.799, 8.223, 24.09], [7.169, 0.14, 20.741], [3.54, 1.827, 24.514], [0.045, 0.386, 22.984], [5.291, 4.219, 22.508], [0.045, 5.635, 22.991], [6.56, 1.736, 14.948], [5.3, 8.222, 24.095], [3.898, 5.501, 20.814], [1.496, 0.133, 18.834], [7.046, 0.384, 22.992], [0.057, 8.236, 20.065], [7.044, 1.824, 24.519], [0.108, 0.123, 20.989], [0.048, 9.518, 24.458], [1.796, 6.748, 22.703], [3.164, 0.326, 20.883], [9.092, 3.8, 20.554], [1.795, 1.499, 22.698], [6.174, 7.608, 12.902], [8.792, 2.971, 24.095], [1.786, 9.353, 20.414], [5.493, 7.753, 18.867], [10.243, 5.454, 20.838], [9.418, 7.526, 16.074], [3.745, 2.845, 20.272], [1.792, 2.97, 24.092], [7.051, 9.518, 24.468], [9.064, 2.636, 17.429], [7.486, 4.565, 16.396], [3.548, 7.078, 24.514], [1.937, 6.054, 18.472], [5.462, 5.18, 18.752], [3.802, 6.507, 19.092], [4.959, 0.484, 16.947], [5.475, 9.192, 20.31], [0.045, 1.824, 24.515], [3.546, 5.635, 22.989], [8.797, 6.749, 22.704], [0.097, 10.226, 17.345], [7.174, 1.208, 18.805], [8.795, 1.501, 22.702], [2.021, 1.921, 20.05], [0.998, 1.182, 16.22], [3.55, 9.521, 24.466], [0.049, 7.076, 24.519], [2.19, 2.684, 18.13], [8.964, 9.47, 20.434], [5.303, 9.469, 22.509], [5.296, 1.497, 22.705], [7.039, 5.414, 20.875], [8.799, 8.222, 24.092], [7.045, 5.634, 22.993], [10.199, 5.449, 16.773], [0.194, 2.747, 20.263], [3.545, 0.385, 22.988], [7.036, 4.267, 24.469], [1.802, 9.47, 22.505], [5.944, 7.407, 15.665], [5.292, 2.972, 24.094], [5.857, 2.315, 17.696], [0.526, 8.228, 17.222], [5.331, 3.972, 20.398], [8.787, 4.221, 22.511], [7.05, 7.074, 24.52], [1.793, 4.219, 22.509], [7.064, 6.504, 19.148], [0.038, 4.266, 24.465], [3.541, 4.27, 24.466], [7.371, 8.131, 20.38], [5.832, 5.055, 14.299], [10.45, 6.437, 18.978], [9.223, 9.512, 15.84], [5.333, 0.165, 19.02], [1.915, 6.161, 16.279], [1.983, 4.012, 15.789], [5.763, 3.357, 15.778], [4.196, 8.265, 16.069], [8.658, 4.906, 18.845], [8.494, 7.268, 17.868], [2.967, 7.987, 15.056], [2.174, 2.475, 16.472], [3.805, 1.988, 16.013], [8.232, 6.68, 14.608], [5.215, 9.721, 15.327], [6.54, 6.571, 14.355], [9.056, 0.054, 18.687], [7.286, 10.351, 15.038], [7.232, 2.846, 20.091], [3.893, 6.691, 16.958], [8.899, 4.262, 17.196], [3.468, 8.24, 20.21], [3.65, 9.411, 17.245], [6.949, 0.057, 17.091]]}, "structure_after_r2SCAN": {"cell_angstrom": [10.5, 10.5, 30.0], "elements": "O Si O O Si O O O Si O O O Si Si O O Si O O Si Si Si O O O O O O O Si Si O O Si O Si Si O Si O O O O O O O Si O O Si O Si O Si O Si O O O Si O O O Si O O Si Si O O O O O O Hf O O Hf O Hf O Hf O O Hf O O O O O O Hf O O Hf Hf O O Hf O Hf O O O O O O Hf Hf Hf O Hf O Hf Hf O Hf O O O O Hf O O O Hf Hf O O Hf O O O Hf O O Hf O O O Hf O O O O Lu O O Lu O Lu V O O O V O O O V O Lu O O V O O O", "tags": "111010011110011110000000011011011100110100001000111110100110100100001011222122221211212122112121111122112111112221121122112212211222121112221221111111111111111111111111", "positions_angstrom": [[1.705, 7.61, 10.193], [9.744, 9.704, 12.222], [6.005, 6.217, 9.328], [5.727, 4.44, 7.568], [2.876, 8.05, 11.264], [9.86, 3.636, 6.168], [4.069, 10.345, 7.907], [7.764, 7.858, 10.759], [0.73, 1.769, 12.108], [6.804, 3.834, 9.911], [2.458, 7.155, 12.561], [3.89, 1.062, 5.564], [5.192, 7.603, 6.352], [6.069, 0.958, 11.134], [0.875, 4.987, 10.309], [3.252, 5.69, 9.306], [1.689, 6.128, 9.481], [2.062, 2.992, 5.917], [9.553, 6.292, 6.326], [6.739, 4.906, 8.726], [4.602, 10.347, 6.362], [10.162, 10.208, 6.794], [0.714, 2.523, 8.104], [4.682, 3.587, 5.48], [3.867, 2.398, 7.823], [8.288, 9.404, 12.941], [2.226, 1.398, 12.547], [0.279, 1.008, 5.997], [8.884, 2.257, 9.375], [8.569, 8.704, 9.621], [3.622, 2.554, 6.203], [10.547, 5.934, 12.554], [4.758, 1.207, 12.059], [7.104, 8.637, 12.021], [6.201, 0.14, 6.529], [4.479, 6.776, 9.196], [0.93, 7.161, 13.164], [0.591, 1.542, 10.519], [4.22, 1.172, 8.849], [3.138, 1.098, 10.036], [7.399, 4.626, 5.592], [4.439, 8.884, 5.654], [8.222, 4.952, 8.039], [5.248, 6.187, 5.558], [5.671, 1.228, 9.571], [1.017, 6.368, 8.034], [5.783, 4.693, 5.975], [9.318, 7.638, 8.662], [0.273, 8.575, 12.682], [10.494, 4.619, 11.635], [2.984, 9.592, 11.685], [3.298, 0.673, 11.6], [10.176, 0.687, 12.739], [8.778, 4.847, 6.492], [6.331, 9.886, 11.374], [7.301, 9.563, 7.032], [8.658, 9.953, 6.253], [0.545, 3.327, 12.464], [0.933, 7.069, 14.758], [10.303, 7.266, 7.418], [7.356, 1.886, 11.484], [10.142, 0.188, 8.348], [4.367, 7.405, 7.723], [8.045, 3.027, 10.53], [7.586, 9.566, 8.634], [0.325, 8.695, 6.764], [10.347, 1.604, 9.116], [0.586, 2.57, 6.489], [8.989, 4.134, 11.248], [6.732, 8.081, 6.629], [9.49, 9.652, 10.611], [4.279, 7.738, 10.491], [9.393, 9.6, 22.562], [5.893, 6.877, 22.762], [2.394, 8.351, 24.147], [7.762, 0.261, 20.804], [4.135, 1.955, 24.571], [0.64, 0.515, 23.041], [5.886, 4.348, 22.565], [0.64, 5.764, 23.048], [7.078, 1.891, 15.006], [5.895, 8.35, 24.152], [4.5, 5.644, 20.864], [2.045, 0.25, 18.871], [7.641, 0.513, 23.048], [0.643, 8.375, 20.087], [7.639, 1.953, 24.576], [0.705, 0.253, 21.036], [0.643, 9.646, 24.514], [2.391, 6.876, 22.76], [3.722, 0.464, 20.928], [9.636, 3.944, 20.618], [2.39, 1.627, 22.755], [6.361, 7.629, 13.002], [9.387, 3.1, 24.152], [2.377, 9.482, 20.468], [6.063, 7.873, 18.928], [10.815, 5.591, 20.887], [9.898, 7.678, 16.138], [4.29, 2.988, 20.316], [2.388, 3.099, 24.149], [7.646, 9.646, 24.525], [9.702, 2.765, 17.502], [8.076, 4.651, 16.442], [4.143, 7.207, 24.571], [2.498, 6.223, 18.521], [6.027, 5.299, 18.793], [4.372, 6.639, 19.146], [5.474, 0.61, 17.068], [6.065, 9.286, 20.388], [0.64, 1.952, 24.572], [4.141, 5.764, 23.046], [9.392, 6.877, 22.76], [0.662, 10.359, 17.389], [7.737, 1.306, 18.897], [9.39, 1.63, 22.759], [2.556, 2.056, 20.137], [1.54, 1.332, 16.266], [4.145, 9.649, 24.523], [0.644, 7.204, 24.576], [2.651, 2.848, 18.218], [9.564, 9.596, 20.495], [5.898, 9.598, 22.566], [5.891, 1.626, 22.762], [7.625, 5.525, 20.928], [9.394, 8.35, 24.149], [7.64, 5.762, 23.05], [10.759, 5.593, 16.842], [0.728, 2.876, 20.362], [4.14, 0.513, 23.045], [7.631, 4.395, 24.526], [2.397, 9.598, 22.562], [6.443, 7.614, 15.768], [5.887, 3.101, 24.151], [6.406, 2.422, 17.807], [1.058, 8.346, 17.215], [5.894, 4.091, 20.45], [9.382, 4.35, 22.568], [7.645, 7.203, 24.577], [2.388, 4.348, 22.566], [7.628, 6.626, 19.213], [0.633, 4.395, 24.522], [4.136, 4.398, 24.523], [7.957, 8.252, 20.44], [6.267, 5.203, 14.491], [11.012, 6.556, 19.034], [9.734, 9.653, 15.874], [5.903, 0.261, 19.109], [2.41, 6.352, 16.317], [2.516, 4.17, 15.859], [6.293, 3.481, 15.925], [4.669, 8.431, 16.112], [9.211, 5.029, 18.891], [9.028, 7.401, 17.923], [3.44, 8.152, 15.076], [2.688, 2.638, 16.56], [4.327, 2.133, 16.163], [8.659, 6.873, 14.642], [5.688, 9.898, 15.406], [6.963, 6.72, 14.465], [9.619, 0.16, 18.732], [7.782, 10.502, 15.114], [7.795, 2.961, 20.146], [4.41, 6.857, 16.989], [9.49, 4.379, 17.255], [4.056, 8.364, 20.278], [4.145, 9.544, 17.329], [7.471, 0.188, 17.156]]}, "run_times": ["melt and quench of 2 cells with the learned potential PET-MAD, 64 runs (168 atoms): 2,407 to 5,410 s each on 4 vCPUs (AMD EPYC, Intel Xeon).", "r²SCAN relaxation, 128 runs (168 atoms): 108 to 1,601 s each on 16 vCPUs (AMD EPYC, Intel Xeon).", "HSE06 single point, 4 runs (168 atoms): 664 to 1,218 s each on 16 vCPUs (AMD EPYC, Intel Xeon)."]}